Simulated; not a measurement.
{"formula": "Sr6Bi2O11", "space_group": "P1", "property": "piezoelectric response", "method": {"name": "r²SCAN, from the Berry phases and stresses of strained cells, the Born charges and the vibrations at Γ, at 0 K", "program": "dft", "known_error": "In our tests of r²SCAN on three crystals like wurtzite, d₃₃ was 2 to 20% from the measured one, and a soft crystal's coefficients, or those whose electrons' and atoms' parts largely cancel, can be much further off."}, "notes": ["The coefficients are the independent ones of one domain, in Voigt's notation, with x along a and y in the plane of a and b. e is for a held strain, and d for a free crystal. Both change sign in the inverted crystal.", "The values leave out spin–orbit coupling.", "The remaining notes are on the crystal's structure and ground state.", "The gap in r²SCAN is typically 20 to 30% too narrow, by our tests."], "structure": {"cell": {"a": 6.062, "b": 6.078, "c": 19.614, "alpha": 81.72, "beta": 82.38, "gamma": 60.26}, "sites": [["Sr", "1a", 0, 0, 0], ["Sr", "1a", 0.0226, 0.0851, 0.8166], ["Sr", "1a", 0.1755, 0.2592, 0.4023], ["Sr", "1a", 0.2254, 0.3612, 0.2188], ["Sr", "1a", 0.3082, 0.315, 0.0292], ["Sr", "1a", 0.3824, 0.4451, 0.6904], ["Sr", "1a", 0.4676, 0.5898, 0.5008], ["Sr", "1a", 0.5226, 0.6326, 0.3185], ["Sr", "1a", 0.6603, 0.7204, 0.9012], ["Sr", "1a", 0.6848, 0.801, 0.7186], ["Sr", "1a", 0.8238, 0.8909, 0.5278], ["Sr", "1a", 0.8713, 0.0465, 0.1902], ["Bi", "1a", 0.0212, 0.2485, 0.6094], ["Bi", "1a", 0.3383, 0.4038, 0.8598], ["Bi", "1a", 0.675, 0.6806, 0.1094], ["Bi", "1a", 0.8461, 0.9556, 0.3592], ["O", "1a", 0.0214, 0.6814, 0.1095], ["O", "1a", 0.0381, 0.526, 0.7933], ["O", "1a", 0.0817, 0.678, 0.9272], ["O", "1a", 0.0919, 0.0686, 0.295], ["O", "1a", 0.1524, 0.6894, 0.4186], ["O", "1a", 0.1639, 0.053, 0.5247], ["O", "1a", 0.1839, 0.4853, 0.5822], ["O", "1a", 0.2193, 0.1048, 0.6949], ["O", "1a", 0.231, 0.1444, 0.9131], ["O", "1a", 0.44, 0.6613, 0.8019], ["O", "1a", 0.4773, 0.8223, 0.0237], ["O", "1a", 0.5106, 0.0535, 0.1376], ["O", "1a", 0.5295, 0.212, 0.3041], ["O", "1a", 0.546, 0.5383, 0.1953], ["O", "1a", 0.5988, 0.1208, 0.7951], ["O", "1a", 0.6114, 0.8392, 0.4236], ["O", "1a", 0.6348, 0.2925, 0.9268], ["O", "1a", 0.6765, 0.5943, 0.6102], ["O", "1a", 0.7474, 0.2476, 0.4244], ["O", "1a", 0.7833, 0.0866, 0.635], ["O", "1a", 0.9076, 0.3078, 0.0813], ["O", "1a", 0.9231, 0.6827, 0.291]], "relaxed_in": "r²SCAN", "starting_structure": "a guess, made by putting other elements into another crystal's structure, and relaxing or resizing it with learned potentials"}, "values": {"largest_longitudinal_e_C_per_m2": 0.2, "largest_longitudinal_d_pC_per_N": 2.1, "largest_shear_d_pC_per_N": 3.2, "size_of_hydrostatic_d_pC_per_N": 0.2, "largest_longitudinal_g_mV_m_per_N": 17.1, "largest_thickness_coupling_k2_percent": 0.2, "largest_shear_thickness_coupling_k2_percent": 0.3, "largest_clamped_film_e31f_C_per_m2": 0.18, "largest_harvesting_figure_GPa": 0.27, "e_C_per_m2": {"e11": 0.0, "e12": -0.02, "e13": 0.01, "e14": -0.08, "e15": 0.0, "e16": -0.09, "e21": 0.03, "e22": -0.13, "e23": 0.03, "e24": -0.04, "e25": -0.02, "e26": -0.08, "e31": 0.01, "e32": 0.0, "e33": -0.03, "e34": -0.01, "e35": 0.04, "e36": -0.01}, "d_pC_per_N": {"d11": 0.0, "d12": 0.0, "d13": 0.0, "d14": -1.8, "d15": 0.0, "d16": -2.4, "d21": 0.7, "d22": -1.2, "d23": 0.3, "d24": -0.6, "d25": -0.4, "d26": -2.0, "d31": 0.2, "d32": 0.0, "d33": -0.2, "d34": -0.3, "d35": 1.1, "d36": -0.3}}, "ground_state": {"method": "r²SCAN", "program": "dft", "energy_above_hull_meV_per_atom": 0, "magnetic_order": "none"}, "notes_on_the_results": {"notes": ["Elastic constants, with the atoms free and no field: C₁₁ = 131, C₁₂ = 61.4, C₁₃ = 57.1, C₂₂ = 139, C₂₃ = 55.1, C₃₃ = 178, C₄₄ = 44.8, C₅₅ = 40.6 and C₆₆ = 37.4 GPa, among others.", "The longitudinal e is largest in size along (x, y, z) = (0.49, 0.85, 0.21), at −0.20 C/m². Of that, −0.04 comes from the electrons with the atoms held, and −0.16 from the atoms' shifts, to which the vibration at 125 cm⁻¹ (46% Sr, 41% Bi and 13% O, by kinetic energy) gives −0.09.", "A plate's most nearly longitudinal thickness vibration has a coupling k² of up to 0.2%, with the plate's normal along (x, y, z) = (0.50, 0.84, 0.20). Along it, the static permittivity with the cell held is 13.5, and the stiffness against stretching is 149 GPa. A shear thickness vibration's k² is up to 0.3%, with the normal along (x, y, z) = (0.92, 0.28, 0.28). Its motion is along (x, y, z) = (−0.37, 0.92, 0.12), with an e of 0.12 C/m² in size and a stiffness at zero field of 38.7 GPa. The static permittivity along that normal is 12.8.", "In a film that its substrate holds in the plane, the transverse coefficient e₃₁,f, which is the charge on its faces for a stretch in the plane, is up to 0.18 C/m² in size, with the film's normal along (x, y, z) = (0.57, 0.80, 0.20). With that normal, e₃₁,f is +0.18 C/m² for a stretch along (x, y, z) = (0.69, −0.59, 0.42), against +0.10 for one across that. Of the +0.18, 0.00 comes from the electrons with the atoms held, and +0.18 from the atoms' shifts. The harvesting figure e₃₁,f²/ε is up to 0.27 GPa, with the normal along (x, y, z) = (0.57, 0.79, 0.21), where the film's relative permittivity is 13.5.", "In size, the largest longitudinal d is 2.1 pC/N, along (x, y, z) = (0.51, 0.84, 0.20). The largest voltage coefficient g of a plate with electrodes on its faces, which is d over the free crystal's permittivity, both along its normal, is 17.1 mV m/N, along (x, y, z) = (0.52, 0.82, 0.23). The largest shear coefficient of any cut is 3.2 pC/N in size, with the field along (x, y, z) = (0.88, 0.24, 0.40), and the shear in a plane that contains the field. The hydrostatic coefficient, which is the polarisation that an equal pressure on all sides gives, is 0.2 pC/N in size."]}, "run_times": {"this_property": ["r²SCAN DFPT Γ-point phonons, permittivity and Born charges with their ground state (38 atoms, 30 k-points, further k-points of its own for the field's response): 15 min on 16 vCPUs (Intel Xeon).", "r²SCAN single point with Berry-phase polarisation, 13 runs (38 atoms, 32 k-points): 13 to 60 s each on 16 vCPUs, summing to 8.1 min.", "Together these used 6.2 vCPU-hours."]}}